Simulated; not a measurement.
{"material": "amorphous SiO₂/largely crystalline HfO₂ with an oxide layer of 50% Pr and 50% W", "family": "dipole layers between amorphous silica and largely crystalline hafnia", "design": {"dopant": "Pr", "codopant": "W", "share": 50}, "added_cations_1e14_per_cm2": {"Pr": 3.63, "W": 3.63}, "method": "Learned potentials made this structure. NEP89 quenched the two films, and PET-MAD relaxed them, and then, with every mass set to 25 u, melted the middle of the stack at 5000 K, held it at 3200 K for 4.5 ps, cooled it to 1400 K in 9 ps and then to 100 K, and relaxed it. r²SCAN in our DFT code at 500 eV (PAW, Γ point, dipole correction) then relaxed it for up to 12 steps, towards 0.12 eV/Å. Atoms tagged 0 stayed where the potentials put them, and those tagged 2 moved as one body. The undoped stacks' and crystalline oxides' values were calculated beforehand in our DFT code, with the same PAW files. A threshold shift is the vacuum step of a blank, which is the same stack with a layer of HfO₂, less this stack's. The learned potential is poor for open 4f shells, so it melted La in place of Pr, and only the DFT relaxation tells the two apart. There Pr is trivalent, with its 4f electrons held in the core, so their levels are left out of the gap.", "check_against_measurements": "This method missed its check: for six elements, differences between mean shifts were 0.32 V off, where 0.25 was allowed and predicting no change gives 0.44. That supports a large change's direction, and not its size. The other quantities are unchecked. No measured shift was compared for Pr. No measured shift was compared for W.", "limits": "There is no silicon channel, gate metal or fixed charge, and the layer was put at the interface by hand. The potentials have no explicit long-range electrostatics. PET-MAD's energies favour large dipoles more than r²SCAN's do, so it probably exaggerates differences between layers. The slab's free faces can set its gap. The melt's height is fixed by an assumed volume for each oxide, which the added thickness mostly repeats.", "note": "This is one small glass. Its step scatters from glass to glass by 0.6 to 1.2 V, depending on the layer, so only the mean of many is a prediction. A state's shares are as our DFT code divides it among the atoms, and another division would give other shares.", "caution": "Some of these results are doubtful; see the notes after them.", "zero_of_the_shifts": "The blank only adds HfO₂ to HfO₂, which should shift nothing, yet its vacuum step lies 0.26 ± 0.05 V from that of the stack with no layer, for an unknown cause. So the zero of these shifts is unsure by about that much, and those from the blank were mostly more negative than the measured ones.", "threshold_shift_of_all_cells_V": {"mean": -0.408, "standard_error": 0.081, "cells": 127, "mean_from_the_stack_with_no_layer": -0.145}, "r2SCAN": {"vacuum_step_hafnia_less_silica_eV": -0.534, "slab_gap_eV": 2.684, "highest_filled_state_shares": {"O": 0.95, "Si": 0.0, "Hf": 0.05, "Pr": 0.0, "W": 0.0}, "lowest_empty_state_shares": {"O": 0.4, "Si": 0.0, "Hf": 0.02, "Pr": 0.03, "W": 0.56}, "threshold_shift_V": -1.41, "largest_force_left_eV_per_angstrom": 0.106, "dopants": {"Pr": {"effective_coordination_number": 5.37, "oxygen_bond_angstrom": 2.423, "share_of_its_oxygens_on_Si": 0.52, "share_of_its_oxygens_on_Hf": 0.05}, "W": {"effective_coordination_number": 4.32, "oxygen_bond_angstrom": 1.823, "share_of_its_oxygens_on_Si": 0.11, "share_of_its_oxygens_on_Hf": 0.44}}, "Si_O_Si_bridges": 44, "oxygens_on_one_Si": 8, "O_O_bonds": 0}, "structure_from_the_learned_potentials": {"cell_angstrom": [10.5, 10.5, 30.0], "elements": "O O O O O Si Si O Si Si Si Si O O O O O O Si O O O Si O Si Si O Si Si O O O O O O Si O O O O Si O O O O Si Si Si O O O Si Si Si O O O O O O O Si O O O Si O O Si Si O O Hf Hf O Hf Hf O Hf O O O O O Hf O O O O Hf O O Hf Hf Hf Hf Hf O Hf O O Hf Hf O O O O O O O O Hf O O Hf O Hf O O O O O Hf O O Hf O O O O O Hf O O O O Hf O Hf O O O Hf O O O Pr O Pr O O W O Pr O O O O O O W Pr O W O W O O O O", "tags": "11100010101011010011110001001100010111001110101101010011110111000111000021212112221112111112212111112221211122222222222121111112212221112112122211111111111111111111111111", "positions_angstrom": [[7.486, 0.624, 9.844], [1.048, 7.914, 9.526], [7.824, 7.232, 12.312], [3.056, 2.138, 5.275], [9.836, 2.84, 7.567], [6.588, 8.017, 8.524], [7.656, 6.492, 10.878], [6.633, 6.939, 7.32], [2.654, 8.197, 9.304], [5.746, 5.693, 6.832], [5.992, 3.704, 11.279], [9.728, 3.36, 6.013], [9.598, 9.683, 10.425], [4.319, 1.268, 11.881], [7.892, 8.933, 8.37], [2.369, 2.875, 11.292], [4.562, 0.267, 6.442], [6.863, 2.815, 7.508], [8.485, 6.628, 13.706], [10.28, 3.258, 11.777], [6.951, 2.504, 11.885], [6.6, 7.34, 9.985], [1.737, 2.535, 6.108], [1.404, 1.349, 7.184], [3.181, 6.99, 6.688], [0.254, 6.491, 9.842], [0.522, 5.616, 8.517], [4.098, 9.515, 7.309], [10.019, 10.327, 11.862], [3.874, 9.407, 12.969], [2.936, 9.624, 8.46], [5.341, 8.984, 8.198], [10.031, 4.957, 6.138], [0.823, 0.82, 11.944], [1.696, 6.51, 6.286], [0.86, 2.309, 11.136], [3.412, 8.124, 10.744], [1.814, 7.719, 12.815], [3.284, 7.019, 8.322], [5.412, 4.876, 8.193], [4.9, 0.107, 12.805], [0.551, 1.81, 9.639], [6.939, 5.007, 11.098], [1.871, 3.975, 6.877], [4.69, 3.794, 12.293], [6.883, 3.196, 5.913], [1.08, 6.237, 12.747], [3.511, 2.6, 12.395], [3.531, 8.483, 6.186], [1.968, 5.213, 13.6], [0.426, 2.668, 5.152], [3.39, 7.927, 12.383], [5.512, 3.273, 8.308], [0.095, 1.511, 8.14], [9.124, 6.5, 10.131], [7.726, 5.275, 14.083], [0.981, 5.879, 11.15], [10.079, 9.488, 13.211], [6.562, 4.777, 5.783], [6.383, 10.336, 12.148], [8.707, 0.81, 12.16], [8.615, 10.116, 9.172], [9.449, 0.382, 8.042], [4.343, 6.039, 6.108], [8.344, 2.953, 5.305], [7.296, 0.992, 11.392], [5.51, 3.014, 9.891], [4.288, 6.827, 13.104], [0.892, 5.282, 6.978], [4.426, 1.811, 6.066], [4.299, 2.592, 7.489], [5.72, 2.302, 5.218], [7.404, 1.772, 24.417], [0.446, 2.794, 20.694], [2.151, 0.628, 24.837], [0.432, 7.817, 20.715], [3.904, 1.779, 24.417], [5.657, 9.495, 21.135], [9.279, 0.121, 19.599], [2.148, 5.882, 24.845], [0.401, 3.032, 22.838], [9.151, 8.322, 24.786], [3.63, 9.437, 19.156], [0.48, 9.258, 19.334], [3.83, 2.782, 20.731], [5.656, 0.628, 24.84], [4.023, 4.175, 19.248], [2.961, 2.21, 13.861], [7.398, 0.897, 19.296], [7.369, 2.577, 20.74], [9.181, 1.66, 20.982], [0.399, 5.557, 23.03], [3.899, 7.032, 24.415], [2.076, 0.165, 19.676], [9.152, 9.69, 23.308], [5.709, 5.258, 19.619], [7.312, 8.035, 20.574], [5.639, 4.106, 21.256], [8.994, 5.392, 19.342], [9.55, 4.047, 17.854], [9.149, 5.88, 24.848], [0.4, 1.775, 24.418], [5.653, 9.693, 23.312], [5.559, 1.633, 20.854], [5.651, 5.884, 24.844], [2.198, 9.402, 21.25], [8.396, 8.884, 18.65], [2.111, 1.627, 21.108], [7.404, 0.307, 23.02], [5.651, 3.07, 24.792], [9.152, 3.067, 24.8], [2.15, 9.696, 23.308], [2.148, 8.323, 24.78], [0.4, 8.283, 22.828], [7.402, 7.029, 24.417], [0.4, 0.31, 23.022], [9.151, 4.439, 23.325], [7.411, 3.03, 22.839], [5.647, 8.324, 24.786], [0.413, 6.212, 19.365], [3.902, 8.284, 22.828], [9.036, 6.944, 20.822], [2.293, 5.364, 19.357], [2.177, 4.228, 21.179], [5.398, 0.603, 14.32], [5.399, 0.206, 19.346], [2.326, 6.91, 20.772], [7.406, 8.279, 22.83], [3.9, 5.556, 23.032], [1.117, 2.242, 16.571], [3.905, 0.31, 23.024], [5.651, 4.444, 23.322], [2.153, 3.069, 24.792], [6.754, 8.281, 16.548], [9.313, 4.204, 21.004], [4.451, 3.055, 15.982], [0.399, 7.031, 24.414], [7.284, 6.517, 19.064], [3.98, 8.106, 20.676], [9.15, 0.623, 24.838], [9.004, 9.442, 21.17], [7.403, 5.556, 23.031], [2.148, 4.442, 23.321], [3.903, 3.032, 22.835], [5.603, 5.769, 17.096], [4.015, 7.782, 16.248], [3.769, 5.454, 14.883], [2.084, 5.113, 17.119], [1.096, 0.749, 14.701], [0.386, 1.27, 19.198], [9.377, 6.668, 17.277], [8.582, 8.18, 16.967], [3.005, 0.458, 16.144], [8.133, 10.118, 14.373], [5.651, 6.834, 20.988], [0.019, 4.368, 15.401], [7.284, 3.973, 19.305], [9.563, 9.541, 16.324], [5.891, 8.648, 18.865], [10.035, 6.223, 13.292], [4.512, 1.311, 15.86], [9.16, 3.558, 13.705], [1.209, 3.672, 19.002], [5.228, 7.46, 17.459], [5.552, 0.711, 17.16], [0.66, 3.899, 16.997], [3.718, 1.399, 19.163], [4.106, 6.748, 18.919], [9.438, 1.419, 14.717], [8.464, 7.782, 14.832]]}, "structure_after_r2SCAN": {"cell_angstrom": [10.5, 10.5, 30.0], "elements": "O O O O O Si Si O Si Si Si Si O O O O O O Si O O O Si O Si Si O Si Si O O O O O O Si O O O O Si O O O O Si Si Si O O O Si Si Si O O O O O O O Si O O O Si O O Si Si O O Hf Hf O Hf Hf O Hf O O O O O Hf O O O O Hf O O Hf Hf Hf Hf Hf O Hf O O Hf Hf O O O O O O O O Hf O O Hf O Hf O O O O O Hf O O Hf O O O O O Hf O O O O Hf O Hf O O O Hf O O O Pr O Pr O O W O Pr O O O O O O W Pr O W O W O O O O", "tags": "11100010101011010011110001001100010111001110101101010011110111000111000021212112221112111112212111112221211122222222222121111112212221112112122211111111111111111111111111", "positions_angstrom": [[7.494, 0.652, 9.792], [1.04, 7.916, 9.517], [7.856, 7.191, 12.271], [3.056, 2.138, 5.275], [9.836, 2.84, 7.567], [6.588, 8.017, 8.524], [7.661, 6.452, 10.848], [6.633, 6.939, 7.32], [2.645, 8.196, 9.298], [5.746, 5.693, 6.832], [5.985, 3.673, 11.275], [9.728, 3.36, 6.013], [9.587, 9.67, 10.406], [4.332, 1.196, 11.709], [7.892, 8.933, 8.37], [2.348, 2.832, 11.333], [4.562, 0.267, 6.442], [6.863, 2.815, 7.508], [8.574, 6.531, 13.608], [10.234, 3.236, 11.701], [6.951, 2.465, 11.866], [6.604, 7.315, 9.97], [1.737, 2.535, 6.108], [1.404, 1.349, 7.184], [3.181, 6.99, 6.688], [0.264, 6.482, 9.84], [0.522, 5.616, 8.517], [4.098, 9.515, 7.309], [9.991, 10.293, 11.853], [3.883, 9.358, 12.919], [2.936, 9.624, 8.46], [5.341, 8.984, 8.198], [10.031, 4.957, 6.138], [0.78, 0.801, 11.967], [1.696, 6.51, 6.286], [0.843, 2.277, 11.14], [3.42, 8.108, 10.713], [1.873, 7.62, 12.808], [3.284, 7.019, 8.322], [5.412, 4.876, 8.193], [4.894, 0.053, 12.682], [0.578, 1.772, 9.634], [6.939, 4.968, 11.074], [1.871, 3.975, 6.877], [4.695, 3.703, 12.303], [6.883, 3.196, 5.913], [1.159, 6.123, 12.695], [3.532, 2.482, 12.359], [3.531, 8.483, 6.186], [2.072, 5.088, 13.484], [0.426, 2.668, 5.152], [3.432, 7.864, 12.344], [5.512, 3.273, 8.308], [0.095, 1.511, 8.14], [9.131, 6.466, 10.108], [7.776, 5.212, 14.004], [1.044, 5.834, 11.086], [10.051, 9.425, 13.173], [6.562, 4.777, 5.783], [6.378, 10.25, 12.026], [8.671, 0.762, 12.145], [8.614, 10.116, 9.16], [9.449, 0.382, 8.042], [4.343, 6.039, 6.108], [8.344, 2.953, 5.305], [7.28, 0.956, 11.348], [5.503, 2.998, 9.882], [4.384, 6.78, 12.995], [0.892, 5.282, 6.978], [4.426, 1.811, 6.066], [4.299, 2.592, 7.489], [5.72, 2.302, 5.218], [7.545, 1.696, 24.086], [0.583, 2.726, 20.37], [2.292, 0.552, 24.506], [0.565, 7.764, 20.387], [4.044, 1.703, 24.086], [5.794, 9.442, 20.816], [9.414, 0.075, 19.29], [2.289, 5.806, 24.514], [0.542, 2.956, 22.507], [9.292, 8.246, 24.455], [3.778, 9.384, 18.824], [0.62, 9.188, 18.99], [3.965, 2.728, 20.402], [5.797, 0.552, 24.509], [4.159, 4.138, 18.92], [3.076, 1.944, 13.81], [7.541, 0.855, 18.956], [7.511, 2.523, 20.413], [9.32, 1.59, 20.667], [0.539, 5.481, 22.699], [4.04, 6.956, 24.084], [2.216, 0.106, 19.341], [9.292, 9.614, 22.977], [5.843, 5.209, 19.306], [7.444, 7.98, 20.268], [5.776, 4.039, 20.922], [9.113, 5.345, 19.037], [9.65, 3.981, 17.561], [9.29, 5.804, 24.516], [0.541, 1.699, 24.087], [5.793, 9.617, 22.981], [5.7, 1.578, 20.521], [5.792, 5.808, 24.513], [2.332, 9.336, 20.908], [8.53, 8.816, 18.389], [2.248, 1.564, 20.776], [7.544, 0.231, 22.688], [5.791, 2.994, 24.461], [9.293, 2.991, 24.469], [2.291, 9.62, 22.977], [2.289, 8.247, 24.449], [0.541, 8.207, 22.496], [7.542, 6.953, 24.086], [0.541, 0.234, 22.691], [9.292, 4.363, 22.994], [7.551, 2.954, 22.508], [5.788, 8.248, 24.455], [0.544, 6.153, 19.061], [4.043, 8.208, 22.497], [9.159, 6.876, 20.497], [2.426, 5.317, 19.035], [2.315, 4.163, 20.841], [5.454, 0.59, 14.153], [5.54, 0.177, 19.016], [2.473, 6.857, 20.426], [7.547, 8.203, 22.499], [4.041, 5.48, 22.7], [1.171, 2.172, 16.331], [4.045, 0.234, 22.693], [5.792, 4.368, 22.991], [2.294, 2.994, 24.461], [6.911, 8.364, 16.263], [9.437, 4.127, 20.678], [4.452, 3.075, 15.778], [0.54, 6.955, 24.083], [7.404, 6.474, 18.712], [4.125, 8.057, 20.352], [9.291, 0.547, 24.507], [9.167, 9.373, 20.847], [7.544, 5.48, 22.7], [2.289, 4.367, 22.99], [4.044, 2.956, 22.504], [5.746, 5.809, 16.694], [4.142, 7.839, 15.986], [3.865, 5.406, 14.816], [2.184, 5.082, 16.781], [0.958, 0.48, 14.726], [0.522, 1.212, 18.879], [9.542, 6.599, 17.022], [8.763, 8.117, 16.719], [3.004, 0.379, 16.013], [8.004, 10.024, 14.294], [5.789, 6.773, 20.67], [0.073, 4.237, 15.107], [7.414, 3.928, 18.987], [9.775, 9.479, 16.105], [6.045, 8.614, 18.585], [10.104, 6.132, 13.189], [4.442, 1.322, 15.63], [9.066, 3.389, 13.615], [1.328, 3.633, 18.676], [5.385, 7.483, 17.158], [5.589, 0.712, 16.848], [0.749, 3.847, 16.706], [3.848, 1.361, 18.84], [4.268, 6.709, 18.579], [9.3, 1.318, 14.685], [8.603, 7.71, 14.7]]}, "notes_on_the_results": {"known_limit": "Where our DFT code holds a lanthanide's 4f shell in the core, it uses pslibrary's PAW files with an added f projector. That projector was set by agreement with VASP, so a repeat in VASP isn't wholly independent. "}, "run_times": ["melt and quench of 2 cells with the learned potential PET-MAD, 64 runs (170 atoms): 2,576 to 5,684 s each on 4 vCPUs (AMD EPYC, Intel Xeon).", "r²SCAN relaxation in our DFT code, 128 runs (170 atoms): 158 to 1,750 s each on 16 vCPUs (AMD EPYC, Intel Xeon).", "HSE06 single point in our DFT code, 4 runs (170 atoms): 580 to 999 s each on 16 vCPUs (AMD EPYC, Intel Xeon)."]}